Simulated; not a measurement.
{"material": "amorphous SiO₂/largely crystalline HfO₂ with an oxide layer of Pr, at 3.6×10¹⁴ cations/cm²", "family": "thinner and thicker dipole layers between amorphous silica and largely crystalline hafnia", "design": {"dopant": "Pr", "codopant": null, "share": 50, "cations": 4}, "added_cations_1e14_per_cm2": {"Pr": 3.63}, "method": "Learned potentials made this structure. NEP89 quenched the two films, and PET-MAD relaxed them, and then, with every mass set to 25 u, melted the middle of the stack at 5000 K, held it at 3200 K for 4.5 ps, cooled it to 1400 K in 9 ps and then to 100 K, and relaxed it. r²SCAN in our DFT code at 500 eV (PAW, Γ point, dipole correction) then relaxed it for up to 12 steps, towards 0.12 eV/Å. Atoms tagged 0 stayed where the potentials put them, and those tagged 2 moved as one body. The undoped stacks' and crystalline oxides' values were calculated beforehand in our DFT code, with the same PAW files. A threshold shift is the vacuum step of a blank, which is the same stack with a layer of HfO₂, less this stack's. The learned potential is poor for open 4f shells, so it melted La in place of Pr, and only the DFT relaxation tells the two apart. There Pr is trivalent, with its 4f electrons held in the core, so their levels are left out of the gap. The blank's layer has as many cations as this one. What HSE06 adds to the blank is taken from a blank with eight. No cell was tested for whether bonds still join the silica to the hafnia.", "check_against_measurements": "At this dose the method failed its check. With La, Al and Y, mean shifts from the blank were 0.165 V off, where predicting no shift gives 0.166, though the three came out in the measured order. From the stack with no layer, which wasn't the check's zero, they were 0.05 V off. The measured values were interpolated or scaled from other doses, and the other elements and quantities are unchecked at this one. No measured shift was compared for Pr.", "limits": "There is no silicon channel, gate metal or fixed charge, and the layer was put at the interface by hand. The potentials have no explicit long-range electrostatics. PET-MAD's energies favour large dipoles more than r²SCAN's do, so it probably exaggerates differences between layers. The slab's free faces can set its gap. The melt's height is fixed by an assumed volume for each oxide, which the added thickness mostly repeats.", "note": "This is one small glass. Its step scatters from glass to glass by 0.6 to 1.2 V, depending on the layer, so only the mean of many is a prediction. A state's shares are as our DFT code divides it among the atoms, and another division would give other shares.", "caution": "Some of these results are doubtful; see the notes after them.", "zero_of_the_shifts": "The blank only adds HfO₂ to HfO₂, which should shift nothing, yet its vacuum step lies 0.21 ± 0.05 V from that of the stack with no layer, for an unknown cause. So the zero of these shifts is unsure by about that much, and those from the blank were mostly more negative than the measured ones.", "threshold_shift_of_all_cells_V": {"mean": -0.309, "standard_error": 0.072, "cells": 127, "mean_from_the_stack_with_no_layer": -0.095}, "r2SCAN": {"vacuum_step_hafnia_less_silica_eV": -0.625, "slab_gap_eV": 4.175, "highest_filled_state_shares": {"O": 0.94, "Si": 0.02, "Hf": 0.03, "Pr": 0.01}, "lowest_empty_state_shares": {"O": 0.46, "Si": 0.01, "Hf": 0.47, "Pr": 0.05}, "threshold_shift_V": -0.035, "largest_force_left_eV_per_angstrom": 0.827, "dopants": {"Pr": {"effective_coordination_number": 5.29, "oxygen_bond_angstrom": 2.401, "share_of_its_oxygens_on_Si": 0.4, "share_of_its_oxygens_on_Hf": 0.65}}, "Si_O_Si_bridges": 46, "oxygens_on_one_Si": 4, "O_O_bonds": 0}, "structure_from_the_learned_potentials": {"cell_angstrom": [10.5, 10.5, 28.0], "elements": "O O Si O O Si O O O O Si Si O Si O O Si Si Si O Si O O O Si Si O O O O Si Si O O O O Si O O O O O Si O Si Si O Si O O O O Si O O O O O O O O Si O Si Si Si O O Si O O O O O Hf O O O O O O Hf Hf Hf Hf O Hf Hf O O O O O O O Hf O Hf O O O O O O Hf O Hf Hf O O Hf O Hf O O O O O Hf Hf Hf O O Hf O O O Hf O O O Hf Hf O O Hf O O O O Hf Hf O O O O Pr Pr Pr O Pr O O O", "tags": "1001110011011110011100101001010001101000000101000011000101100111111101012112212121111221111122222121122112221122212211111111222211122122121122221111111111", "positions_angstrom": [[0.708, 5.236, 11.978], [4.109, 6.675, 7.391], [1.584, 4.051, 7.914], [8.938, 9.304, 12.209], [0.404, 5.816, 14.687], [1.369, 4.044, 11.109], [2.352, 7.379, 5.637], [8.678, 5.124, 7.531], [3.514, 2.189, 9.878], [8.771, 3.414, 9.622], [1.629, 8.667, 6.358], [0.06, 6.184, 13.156], [1.142, 0.756, 16.885], [1.715, 8.896, 9.55], [6.622, 0.015, 12.166], [1.655, 8.47, 7.984], [7.398, 9.168, 8.447], [3.81, 7.633, 11.531], [8.014, 10.298, 11.34], [6.982, 4.474, 13.815], [3.836, 0.393, 6.216], [2.869, 3.189, 7.446], [3.213, 6.882, 12.782], [0.127, 3.354, 7.75], [7.84, 4.925, 12.569], [7.943, 5.652, 6.167], [7.91, 9.407, 5.347], [0.335, 8.811, 10.399], [6.96, 10.434, 7.527], [2.82, 7.994, 10.306], [5.672, 6.67, 7.81], [6.789, 10.482, 5.906], [5.194, 10.15, 5.666], [2.217, 10.44, 9.615], [8.913, 6.089, 13.013], [5.534, 3.272, 6.572], [0.07, 9.079, 12.013], [0.074, 8.82, 5.87], [6.182, 8.06, 8.506], [6.534, 6.389, 6.479], [7.602, 4.289, 5.294], [2.514, 9.981, 5.964], [3.943, 3.288, 6.216], [4.868, 10.494, 10.129], [9.007, 8.393, 6.073], [5.057, 0.007, 11.734], [3.984, 0.674, 7.821], [2.973, 6.073, 6.385], [8.116, 2.613, 7.197], [3.692, 1.853, 5.462], [0.37, 2.753, 11.106], [1.705, 4.394, 9.554], [9.042, 3.619, 8.045], [3.614, 4.779, 5.562], [7.008, 1.477, 5.262], [7.17, 5.418, 11.182], [8.846, 6.849, 5.52], [2.677, 3.494, 11.957], [8.703, 3.539, 12.264], [8.65, 8.45, 7.671], [5.913, 5.393, 8.778], [3.614, 0.68, 9.344], [8.732, 1.211, 11.102], [9.263, 2.716, 10.992], [3.988, 2.807, 11.283], [5.745, 5.358, 10.426], [0.42, 7.732, 12.844], [4.963, 6.708, 10.85], [7.038, 2.917, 6.031], [7.731, 9.618, 9.925], [1.665, 5.462, 7.136], [4.413, 1.479, 12.22], [0.531, 5.99, 22.732], [0.848, 10.37, 12.516], [2.714, 4.232, 18.568], [8.171, 7.731, 20.723], [5.451, 0.736, 20.918], [6.954, 6.022, 18.457], [8.216, 2.48, 22.678], [4.104, 9.533, 19.038], [0.526, 2.49, 22.737], [5.235, 9.601, 17.214], [2.743, 7.625, 18.557], [0.396, 5.85, 16.75], [5.428, 5.816, 17.178], [0.524, 9.493, 22.738], [6.923, 4.231, 22.305], [8.361, 7.646, 18.586], [9.092, 9.562, 18.999], [6.878, 2.581, 19.021], [5.919, 6.595, 15.477], [1.481, 4.115, 16.864], [8.171, 4.229, 20.72], [8.215, 9.476, 22.684], [5.45, 4.236, 20.915], [1.673, 7.741, 22.309], [0.201, 0.738, 20.921], [2.588, 0.647, 18.552], [2.921, 7.747, 20.722], [1.614, 2.442, 18.759], [8.881, 1.537, 16.849], [8.171, 0.728, 20.725], [5.45, 7.739, 20.917], [9.453, 2.546, 19.052], [5.381, 2.455, 17.649], [0.198, 7.741, 20.922], [4.335, 2.487, 21.204], [6.922, 7.732, 22.308], [4.375, 9.101, 12.228], [4.09, 2.507, 19.136], [1.671, 0.741, 22.312], [8.22, 5.975, 22.678], [9.586, 2.485, 21.207], [3.976, 0.874, 17.076], [5.774, 2.484, 22.732], [2.967, 9.492, 22.683], [4.238, 7.675, 17.177], [9.365, 4.31, 16.92], [8.076, 4.265, 18.56], [0.599, 9.26, 16.439], [0.193, 2.529, 17.206], [5.443, 9.352, 15.264], [2.021, 9.589, 15.059], [8.15, 0.917, 18.581], [2.922, 4.239, 20.719], [2.972, 5.991, 22.673], [2.969, 2.494, 22.681], [9.588, 5.985, 21.206], [1.555, 5.964, 18.58], [0.028, 2.508, 15.035], [4.096, 5.93, 19.047], [9.584, 9.488, 21.21], [6.92, 0.731, 22.31], [6.966, 8.55, 17.442], [5.778, 5.985, 22.729], [4.339, 5.988, 21.201], [9.376, 5.901, 19.114], [0.2, 4.236, 20.921], [4.184, 4.156, 17.117], [1.58, 9.325, 18.428], [1.676, 4.238, 22.307], [4.334, 9.488, 21.208], [5.773, 9.484, 22.736], [2.921, 0.745, 20.726], [6.483, 0.687, 17.442], [6.697, 3.916, 16.88], [1.571, 1.149, 14.168], [8.286, 3.059, 15.087], [3.595, 7.867, 14.782], [5.077, 3.955, 10.96], [7.658, 8.283, 15.133], [9.504, 7.436, 16.911], [9.522, 9.574, 15.321], [1.7, 7.458, 16.55]]}, "structure_after_r2SCAN": {"cell_angstrom": [10.5, 10.5, 28.0], "elements": "O O Si O O Si O O O O Si Si O Si O O Si Si Si O Si O O O Si Si O O O O Si Si O O O O Si O O O O O Si O Si Si O Si O O O O Si O O O O O O O O Si O Si Si Si O O Si O O O O O Hf O O O O O O Hf Hf Hf Hf O Hf Hf O O O O O O O Hf O Hf O O O O O O Hf O Hf Hf O O Hf O Hf O O O O O Hf Hf Hf O O Hf O O O Hf O O O Hf Hf O O Hf O O O O Hf Hf O O O O Pr Pr Pr O Pr O O O", "tags": "1001110011011110011100101001010001101000000101000011000101100111111101012112212121111221111122222121122112221122212211111111222211122122121122221111111111", "positions_angstrom": [[0.854, 5.302, 11.967], [4.109, 6.675, 7.391], [1.584, 4.051, 7.914], [9.017, 9.41, 12.236], [0.439, 5.929, 14.705], [1.453, 4.08, 11.104], [2.352, 7.379, 5.637], [8.678, 5.124, 7.531], [3.52, 2.183, 9.875], [8.794, 3.444, 9.615], [1.629, 8.667, 6.358], [0.183, 6.222, 13.155], [1.8, 1.082, 16.756], [1.721, 8.88, 9.546], [6.701, 0.115, 12.048], [1.655, 8.47, 7.984], [7.398, 9.168, 8.447], [3.839, 7.642, 11.55], [8.094, 10.35, 11.283], [7.044, 4.493, 13.775], [3.836, 0.393, 6.216], [2.869, 3.189, 7.446], [3.314, 6.996, 12.884], [0.127, 3.354, 7.75], [7.859, 4.93, 12.515], [7.943, 5.652, 6.167], [7.91, 9.407, 5.347], [0.3, 8.705, 10.308], [6.96, 10.434, 7.527], [2.825, 8.012, 10.348], [5.672, 6.67, 7.81], [6.789, 10.482, 5.906], [5.194, 10.15, 5.666], [2.215, 10.426, 9.587], [9.044, 5.988, 12.98], [5.534, 3.272, 6.572], [0.139, 9.085, 11.906], [0.074, 8.82, 5.87], [6.182, 8.06, 8.506], [6.534, 6.389, 6.479], [7.602, 4.289, 5.294], [2.514, 9.981, 5.964], [3.943, 3.288, 6.216], [4.889, 10.496, 10.082], [9.007, 8.393, 6.073], [5.137, 0.04, 11.674], [3.984, 0.674, 7.821], [2.973, 6.073, 6.385], [8.116, 2.613, 7.197], [3.692, 1.853, 5.462], [0.443, 2.796, 11.098], [1.745, 4.419, 9.537], [9.042, 3.619, 8.045], [3.614, 4.779, 5.562], [7.008, 1.477, 5.262], [7.212, 5.479, 11.14], [8.846, 6.849, 5.52], [2.761, 3.527, 11.933], [8.758, 3.551, 12.215], [8.65, 8.45, 7.671], [5.913, 5.393, 8.778], [3.608, 0.674, 9.341], [8.862, 1.219, 10.99], [9.338, 2.744, 10.961], [4.045, 2.807, 11.261], [5.772, 5.352, 10.421], [0.399, 7.791, 12.832], [4.932, 6.663, 10.842], [7.038, 2.917, 6.031], [7.811, 9.582, 9.915], [1.665, 5.462, 7.136], [4.456, 1.475, 12.189], [1.379, 6.404, 22.479], [1.048, 10.333, 12.19], [3.523, 4.612, 18.327], [9.02, 8.145, 20.47], [6.299, 1.15, 20.665], [7.76, 6.448, 18.31], [9.064, 2.893, 22.424], [4.922, 9.895, 18.771], [1.374, 2.904, 22.484], [5.98, 10.007, 16.908], [3.6, 7.994, 18.346], [1.028, 6.253, 16.909], [6.28, 6.195, 16.976], [1.372, 9.907, 22.485], [7.772, 4.644, 22.052], [9.1, 8.12, 18.357], [9.913, 9.995, 18.73], [7.636, 2.954, 18.793], [7.009, 6.938, 15.332], [2.189, 4.605, 16.723], [9.02, 4.642, 20.466], [9.064, 9.89, 22.43], [6.299, 4.65, 20.662], [2.522, 8.155, 22.056], [1.049, 1.152, 20.668], [3.357, 1.032, 18.311], [3.77, 8.161, 20.469], [2.437, 2.839, 18.493], [9.528, 2.105, 16.593], [9.02, 1.142, 20.472], [6.299, 8.153, 20.664], [10.244, 2.921, 18.83], [6.148, 2.838, 17.378], [1.047, 8.154, 20.669], [5.184, 2.9, 20.951], [7.77, 8.145, 22.054], [4.532, 9.104, 12.174], [4.908, 2.919, 18.882], [2.52, 1.154, 22.059], [9.069, 6.389, 22.425], [10.435, 2.899, 20.953], [4.727, 1.261, 16.841], [6.623, 2.898, 22.479], [3.815, 9.906, 22.429], [5.048, 8.022, 16.889], [10.117, 4.709, 16.877], [8.807, 4.639, 18.398], [1.351, 9.541, 16.342], [0.956, 2.926, 16.945], [6.198, 9.657, 14.975], [2.826, 9.879, 14.984], [8.918, 1.343, 18.311], [3.77, 4.653, 20.466], [3.82, 6.405, 22.42], [3.817, 2.908, 22.427], [10.437, 6.399, 20.952], [2.38, 6.364, 18.534], [0.735, 2.968, 14.878], [4.952, 6.338, 18.806], [10.433, 9.902, 20.956], [7.768, 1.145, 22.056], [7.737, 9.004, 17.221], [6.626, 6.398, 22.476], [5.187, 6.401, 20.947], [10.265, 6.384, 18.769], [1.049, 4.649, 20.668], [4.967, 4.57, 16.865], [2.406, 9.663, 18.238], [2.524, 4.652, 22.054], [5.182, 9.902, 20.954], [6.622, 9.898, 22.482], [3.77, 1.159, 20.472], [7.229, 1.063, 17.216], [7.476, 4.378, 16.744], [1.616, 1.078, 13.98], [9.067, 3.878, 14.969], [4.225, 8.154, 14.644], [5.17, 3.913, 10.925], [8.44, 8.714, 14.915], [10.277, 8.024, 16.679], [10.554, 10.193, 14.965], [2.43, 7.706, 16.378]]}, "notes_on_the_results": {"known_limit": "Where our DFT code holds a lanthanide's 4f shell in the core, it uses pslibrary's PAW files with an added f projector. That projector was set by agreement with VASP, so a repeat in VASP isn't wholly independent. "}, "run_times": ["melt and quench of 2 cells with the learned potential PET-MAD, 64 runs (154 atoms): 2,975 to 7,373 s each on 4 vCPUs (AMD EPYC, Intel Xeon).", "r²SCAN relaxation in our DFT code, 128 runs (154 atoms): 126 to 710 s each on 16 vCPUs (AMD EPYC, Intel Xeon).", "HSE06 single point in our DFT code, 4 runs (154 atoms): 412 to 942 s each on 16 vCPUs (AMD EPYC, Intel Xeon)."]}